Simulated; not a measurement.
{"formula": "V12PtGe3", "space_group": "Pmmm", "property": "relaxed structure and formation energy", "method": {"name": "r²SCAN", "program": "dft", "known_error": "On magnetic metals in our tests, it missed measured formation enthalpies by 0.08 eV per atom and volumes by 2% on average. Its competing phases and elements may have used any of our builds. Put on one zero, their energies agreed within 0.13 meV per atom in nine of ten, but about one magnetic run in fifty ended in another state."}, "notes": ["A learned potential took the relaxation's first steps, and DFT finished it. No distortion of lower symmetry was looked for, except any that an order of spins or orbitals brings, so the crystal may be unstable against one.", "The values with spin–orbit coupling rest on a further run, with no atom moved and the spins started along c. All the others leave it out.", "The hull is built from a list of measured and predicted phases of these elements, in the same method. Most of those were relaxed by a learned potential and then loosely by DFT, which in a few left the potential's cell as it was.", "In our tests the cohesive energies of 22 transition metals missed by 0.4 eV per atom on average, and a compound carries its elements' errors in proportion.", "The states at the Fermi level are averaged over about 0.1 eV.", "A label such as V1 counts that element's sites, in the structure's order.", "The formation energy is relative to bcc V, fcc Pt and diamond Ge.", "Our list of phases has no other structure of this formula, so none was compared."], "caution": "Some of these results are doubtful; see the notes after them.", "structure": {"cell": {"a": 4.746, "b": 4.744, "c": 9.503}, "sites": [["V", "2m", 0, 0.2503, 0], ["V", "2n", 0, 0.2489, 0.5], ["V", "2s", 0.5, 0, 0.12], ["V", "2s", 0.5, 0, 0.3697], ["V", "4x", 0.2496, 0.5, 0.2524], ["Pt", "1f", 0.5, 0.5, 0], ["Ge", "1h", 0.5, 0.5, 0.5], ["Ge", "2q", 0, 0, 0.2518]], "relaxed_in": "r²SCAN", "before_relaxation": {"source": "a calculated one from the Alexandria database", "space_group": "Pmmm", "cell": {"a": 4.762, "b": 4.771, "c": 9.563}, "sites": [["V", "2m", 0, 0.2503, 0], ["V", "2n", 0, 0.2471, 0.5], ["V", "2s", 0.5, 0, 0.1211], ["V", "2s", 0.5, 0, 0.3698], ["V", "4x", 0.2489, 0.5, 0.2518], ["Pt", "1f", 0.5, 0.5, 0], ["Ge", "1h", 0.5, 0.5, 0.5], ["Ge", "2q", 0, 0, 0.2521]]}}, "values": {"formation_energy_eV_per_atom": -0.41, "energy_above_hull_meV_per_atom": 1, "cohesive_energy_eV_per_atom": 5.0, "band_gap_eV": 0.0, "states_at_fermi_level_per_eV_per_atom": 1.03, "unenhanced_sommerfeld_coefficient_mJ_per_K2_per_mol_of_atoms": 2.43, "density_g_per_cm3": 7.95, "volume_Å3_per_atom": 13.37, "magnetic_order": "antiferromagnetic", "kind_of_order_is_decided_in_this_method": false, "net_moment_μB_per_formula_unit": 0.0, "formation_energy_with_spin_orbit_eV_per_atom": -0.414, "band_gap_with_spin_orbit_eV": 0.0, "states_at_fermi_level_with_spin_orbit_per_eV_per_atom": 1.02, "dimensions_of_bonding": 3, "is_polar": false, "nearest_neighbours_Å": {"V–V": 2.28, "V–Ge": 2.62, "V–Pt": 2.63}, "neighbours": {"V1 and V3": "10 V (2 at 2.28 to 2.37 and 8 at 2.89 to 2.94 Å), 2 Pt at 2.63 to 2.65 Å and 2 Ge at 2.67 to 2.68 Å", "V2 and V4": "10 V (2 at 2.36 to 2.48 and 8 at 2.88 to 2.93 Å) and 4 Ge at 2.62 to 2.68 Å", "V5": "10 V (2 at 2.37 to 2.38 and 8 at 2.88 to 2.94 Å), 3 Ge (1 at 2.64 and 2 at 2.65 Å) and 1 Pt at 2.68 Å", "Pt": "12 V (4 at 2.63, 4 at 2.65 and 4 at 2.68 Å) [icosahedron]", "Ge1 and Ge2": "12 V at 2.62 to 2.68 Å [icosahedron]"}, "lowest_mixture_of_other_formulas": [{"formula": "V3Ge", "space_group": "Pm-3n", "share_of_atoms": 0.75, "formation_energy_eV_per_atom": -0.384, "structure_is_from": "the Materials Project"}, {"formula": "V3Pt", "space_group": "Pm-3n", "share_of_atoms": 0.25, "formation_energy_eV_per_atom": -0.492, "structure_is_from": "the Materials Project"}], "energy_above_that_mixture_meV_per_atom": 1}, "notes_on_the_results": {"notes": ["The relaxed crystal is itself among the listed phases, one from Alexandria.", "The magnetic order is undecided, since the lowest states are too close to rank with confidence. DFT often gives a metal weak moments that the real one lacks, so this one's may not be real."]}, "run_times": {"relaxation_and_ground_state": ["The learned potential PET-OMat, first guess at the structure, which DFT may not use (16 atoms): 10 s on 4 vCPUs (Intel Xeon).", "r²SCAN single point (16 atoms, 48 k-points, spin-polarised): 10 s on 16 vCPUs (AMD EPYC).", "r²SCAN single point, 16 runs: from 14 s (16 atoms, 144 k-points, light settings) to 10 min (16 atoms, 448 k-points, spin-polarised) on 4 vCPUs, summing to 20 min.", "r²SCAN relaxation, 2 runs (16 atoms, 180 k-points): 33 s (2 steps) and 50 s (6 steps) on 4 vCPUs.", "r²SCAN single point with band energies (16 atoms, 448 k-points, bands at 207 k-points, spin-polarised): 6 s on one H100 GPU.", "r²SCAN single point with density of states (16 atoms, 108 k-points, 864-point k-mesh for the density of states, spin-polarised): 5 s on one H100 GPU.", "r²SCAN+SOC single point with density of states (16 atoms, 108 k-points, 864-point k-mesh for the density of states): 10 s on one H100 GPU.", "Together these used 89 vCPU-minutes and 22 s of an H100."]}}